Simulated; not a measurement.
{"formula": "CrPSe3S", "space_group": "C2/m", "property": "lattice thermal conductivity", "of": {"temperature_K": 300}, "method": {"name": "the phonons' Boltzmann equation with three-phonon, four-phonon and isotope scattering but none by spins, and wave-like tunnelling between branches, on forces from r²SCAN+rVV10", "program": "The DFT code, phono3py 4.13 and FourPhonon 1.3, with our own scripts for the force constants", "known_error": "In our test of r²SCAN+rVV10 near 300 K on 14 crystals of layers or chains, and none of molecules, it was typically a factor of 1.4 from the measured value, and mostly too high. None of those was a metal or a magnet, or held hydrogen."}, "notes": ["Se and S are ordered here on sites with like surroundings, over which a real sample may mix them at random. The conductivity is the ordered model's. Scattering by disorder is left out, so the disordered alloy's may be several times lower, above all where it mixes unlike masses.", "The conductivity is a mean over directions, for the perfect lattice as it is at 0 K, whether or not that survives to this temperature.", "The force constants were fitted to the forces in 58 randomly displaced supercells, with Born charges found by perturbation theory with PBEsol+U, on the crystal as relaxed in that, with a U of 2.8 eV on Cr.", "Across weak bonds the value is the least sure: in three layered crystals, other random supercells moved it by 11 to 24%, and the ratio of the best direction to the worst by up to 37%.", "The forces are those of the antiferromagnetic state that was calculated, at 0 K. Heat that the spins carry is left out, and so is their scattering of phonons. That scattering would lower the lattice's part, above all where the spins are disordered. In our test at 300 K, MnF₂, MnO and MnTe, and NiO and Fe₂O₃ with a U, came out at 0.7 to 1.4 times their measured conductivities, but Cr₂O₃ at 3.4 times.", "The strongest bonds set the cubic forces' share, which says little of a loosely held atom.", "The carriers' medians are weighted by the heat that each mode carries, and that of the free path needn't be the product of the other two. These medians follow whichever modes still carry the heat, so more scattering can raise them.", "The carriers' speed along a direction is only its part that way, and the figures that name no direction are of the mean.", "Branches are counted from the lowest at each wavevector.", "The phonons' mesh has 810 wavevectors, and a listed mode's share of the heat is that of all its equivalent wavevectors together. The modes nearest Γ also stand for the longer waves that the mesh misses, so their shares, and those of the lowest frequencies, depend on the mesh.", "Tunnelling between branches is in the conductivity, and is left out of the shares of the heat and of the medians.", "The grains' walls are taken to scatter every phonon. The values by axis within one grain include tunnelling.", "An element's sites are numbered in the order in which the structure lists them.", "The heat capacity and the diffusivity too are the vibrations' alone.", "Wavevectors q are in the reciprocal axes of the conventional cell.", "The remaining notes are on the crystal's structure and ground state.", "Without a U, the gap in r²SCAN+rVV10 of a compound with moments on an open d shell can be several times too narrow.", "r²SCAN+rVV10 can choose the wrong magnetic order, or give one to a crystal that really has none."], "values": {"conductivity_W_per_m_K": 5.2, "conductivity_by_axis_W_per_m_K": {"a": 8.6, "b": 5.6, "c": 1.4}, "principal_conductivities_W_per_m_K": [1.4, 5.6, 8.6], "isotopically_pure_conductivity_W_per_m_K": 5.3, "conductivity_in_100_nm_grains_W_per_m_K": 2.8, "conductivity_by_axis_within_one_100_nm_grain_W_per_m_K": {"a": 4.8, "b": 3.0, "c": 0.73}, "frequency_below_which_heat_is_carried_in_100_nm_grains_cm-1": {"50%": 46, "90%": 106}, "percent_of_heat_by_the_lowest_three_branches_in_100_nm_grains": 72, "lattice_thermal_diffusivity_mm2_per_s": 3.1, "isochoric_heat_capacity_MJ_per_m3_K": 1.65, "heat_carriers": {"median_free_path_nm": 67, "median_speed_km_per_s": 2.2, "median_lifetime_ps": 28, "percent_of_heat_capacity_that_carries_half_the_heat": 0.94}, "heat_carriers_along_the_best_direction": {"median_speed_km_per_s": 2.1, "median_lifetime_ps": 25, "percent_of_heat_capacity_that_carries_half_the_heat": 0.64}, "heat_carriers_along_the_worst_direction": {"median_speed_km_per_s": 1.2, "median_lifetime_ps": 43, "percent_of_heat_capacity_that_carries_half_the_heat": 0.16}, "frequency_below_which_heat_is_carried_cm-1": {"50%": 38, "90%": 89}, "percent_of_heat_by_frequency_cm-1": {"0 to 20": 12, "20 to 40": 46, "40 to 60": 24, "60 to 80": 5, "80 to 100": 6, "100 to 120": 2, "over 120": 5}, "percent_of_heat_by_branch": {"1": 24, "2": 30, "3": 29, "4": 3, "5": 1, "6": 2, "7 to 36": 10}, "modes_that_carry_the_most_heat": [{"branch": 3, "at": "q = (0, 1/9, 0)", "equivalent_wavevectors": 2, "frequency_cm-1": 20, "speed_km_per_s": 4.0, "lifetime_ps": 210, "percent_of_heat": 4.0}, {"branch": 3, "at": "q = (1/5, 0, 0)", "equivalent_wavevectors": 2, "frequency_cm-1": 30, "speed_km_per_s": 4.9, "lifetime_ps": 95, "percent_of_heat": 3.6}, {"branch": 2, "at": "q = (1/5, 1/9, 0)", "equivalent_wavevectors": 4, "frequency_cm-1": 20, "speed_km_per_s": 2.7, "lifetime_ps": 170, "percent_of_heat": 3.0}, {"branch": 3, "at": "q = (0, 1/9, 1/9)", "equivalent_wavevectors": 4, "frequency_cm-1": 22, "speed_km_per_s": 3.5, "lifetime_ps": 76, "percent_of_heat": 2.2}, {"branch": 3, "at": "q = (1/5, 0, −1/9)", "equivalent_wavevectors": 2, "frequency_cm-1": 32, "speed_km_per_s": 4.5, "lifetime_ps": 79, "percent_of_heat": 2.0}, {"branch": 2, "at": "q = (1/5, 0, 0)", "equivalent_wavevectors": 2, "frequency_cm-1": 19, "speed_km_per_s": 3.1, "lifetime_ps": 120, "percent_of_heat": 1.8}, {"branch": 2, "at": "q = (0, 1/9, 0)", "equivalent_wavevectors": 2, "frequency_cm-1": 15, "speed_km_per_s": 3.1, "lifetime_ps": 140, "percent_of_heat": 1.5}, {"branch": 2, "at": "q = (0, 1/9, 1/9)", "equivalent_wavevectors": 4, "frequency_cm-1": 19, "speed_km_per_s": 2.7, "lifetime_ps": 83, "percent_of_heat": 1.5}], "heat_capacity_weighted_anharmonic_linewidth_percent_of_frequency": 0.78, "cubic_forces_at_classical_thermal_displacements_percent_of_harmonic": 17, "four_phonon_percent_of_heat_carrying_phonons_scattering": 5, "tunnelling_percent_of_conductivity": 1}, "structure": {"cell": {"a": 11.249, "b": 7.478, "c": 6.41, "beta": 92.38}, "sites": [["Cr", "4g", 0, 0.2486, 0], ["P", "4i", 0.2905, 0, 0.1606], ["Se", "4i", 0.3721, 0, 0.8448], ["Se", "8j", 0.1341, 0.2581, 0.696], ["S", "4i", 0.1052, 0, 0.1846]], "relaxed_in": "r²SCAN+rVV10", "starting_structure": "a calculated one from the Open Quantum Materials Database"}, "ground_state": {"method": "r²SCAN+rVV10", "program": "dft", "energy_above_hull_meV_per_atom": 12, "magnetic_order": "antiferromagnetic"}, "notes_on_the_results": {"notes": ["The direction of the lowest principal value lies 2° from the normal to a and b.", "The conductivity would be 7% higher without four-phonon scattering, and 5% lower in the relaxation-time approximation.", "Our own correction for the longest sound waves, which phono3py's mesh samples poorly, gives 12% of the conductivity.", "By the fitted force constants, the lowest optical mode at Γ is 54 cm⁻¹, with 93% of its kinetic energy on Se (85% on Se2); and the lowest mode of the waves that double the cell, at q = (0, 0, 1/2), is 19 cm⁻¹, moving the atoms mostly along b, with 69% of its kinetic energy on Se (47% on Se2 and 22% on Se1) and 14% on Cr. Under 40 cm⁻¹ the fit can be off by tens of cm⁻¹, and can hide a weak instability. A mode can be low because its atoms are heavy, so these shares needn't show which atom is held most loosely.", "A separate calculation of its harmonic spectrum, by frozen waves, found no imaginary mode at its own wavevectors."]}, "run_times": {"this_property": ["Drawing of randomly displaced supercells: 2 s on 4 vCPUs (AMD EPYC).", "r²SCAN+rVV10 single point, 62 runs (spin-polarised): from 34 s (72 atoms, 6 k-points) to 2.4 min (120 atoms, 2×2×2 k-mesh) on 16 vCPUs (AMD EPYC), summing to 81 min.", "PBEsol+U single point (24 atoms, 18 k-points, spin-polarised): 20 s on 4 vCPUs (AMD EPYC).", "PBEsol+U single point (24 atoms, 128 k-points, spin-polarised): 24 s on 16 vCPUs (AMD EPYC).", "PBEsol+U relaxation, 2 runs (24 atoms, spin-polarised): 21 s (75 k-points, 2 steps) and 37 s (42 k-points, 8 steps) on 16 vCPUs (AMD EPYC).", "PBEsol+U single point with band energies, 2 runs (24 atoms, 75 k-points, spin-polarised): 25 s (bands at 18 k-points) and 67 s (bands at 105 k-points) on 16 vCPUs (AMD EPYC).", "PBEsol+U DFPT permittivity and Born charges with their ground state (24 atoms, 75 k-points, further k-points of its own for the field's response, spin-polarised): 5.4 min on 16 vCPUs (AMD EPYC).", "phono3py and FourPhonon, phonon Boltzmann transport with three-phonon scattering and randomly sampled four-phonon processes, after a fit of force constants to given forces (12 atoms, 810 three-phonon q-points): 5.0 min on 16 vCPUs (AMD EPYC).", "Together these used 25 vCPU-hours."]}}